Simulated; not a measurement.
{"formula": "Cr2Ru5SiB2", "space_group": "P4/mbm", "property": "relaxed structure and formation energy", "method": {"name": "r²SCAN", "program": "dft", "known_error": "On magnetic metals in our tests, it missed measured formation enthalpies by 0.08 eV per atom and volumes by 2% on average. Its competing phases and elements may have used any of our builds. Put on one zero, their energies agreed within 0.13 meV per atom in nine of ten, but about one magnetic run in fifty ended in another state."}, "notes": ["A learned potential took the relaxation's first steps, and DFT finished it. No distortion of lower symmetry was looked for, except any that an order of spins or orbitals brings, so the crystal may be unstable against one.", "The hull is built from a list of measured and predicted phases of these elements, in the same method. Most of those were relaxed by a learned potential and then loosely by DFT, which in a few left the potential's cell as it was.", "In our tests the cohesive energies of 22 transition metals missed by 0.4 eV per atom on average, and a compound carries its elements' errors in proportion.", "The states at the Fermi level are averaged over about 0.1 eV.", "A label such as Ru1 counts that element's sites, in the structure's order.", "Our list of phases has no other structure of this formula, so none was compared.", "r²SCAN puts the magnetic metals Cr, Fe and Co too low in energy beside many of their compounds, so one that has been made can seem unstable, most of all where that element is among its competing phases. In our tests, the formation energies of CoSb, Co₂P, Zr₂Co, HfCo₂, FeGe, FeSi and Cr₃Si lay about 0.1 to 0.2 eV per atom above measured ones, but those of Pt's alloys with Cr or Fe (CrPt₃, FePt, FePt₃ and Fe₃Pt) lay about as far below.", "r²SCAN can give a metal moments that are too large, or that the real one lacks, and can choose the wrong order."], "values": {"formation_energy_eV_per_atom": -0.355, "energy_above_hull_meV_per_atom": 9, "cohesive_energy_eV_per_atom": 5.91, "band_gap_eV": 0.0, "states_at_fermi_level_per_eV_per_atom": 0.55, "unenhanced_sommerfeld_coefficient_mJ_per_K2_per_mol_of_atoms": 1.29, "density_g_per_cm3": 9.2, "volume_Å3_per_atom": 11.9, "magnetic_order": "antiferromagnetic", "kind_of_order_is_decided_in_this_method": true, "net_moment_μB_per_formula_unit": 0.0, "dimensions_of_bonding": 3, "is_polar": false, "nearest_neighbours_Å": {"Ru–B": 2.14, "Ru–Si": 2.46, "Cr–B": 2.53}, "neighbours": {"Cr": "3 B (1 at 2.53 and 2 at 2.80 Å), 10 Ru (2 at 2.70, 4 at 2.75 and 4 at 2.84 Å) and 2 Cr at 2.88 Å", "Ru1": "4 B at 2.17 Å, 4 Cr at 2.70 Å and 6 Ru (4 at 2.71 and 2 at 2.88 Å)", "Ru2": "2 B at 2.14 Å (84° apart), 2 Si at 2.46 Å, 6 Ru at 2.71 to 2.88 Å and 4 Cr (2 at 2.75 and 2 at 2.84 Å)", "Si": "8 Ru at 2.46 Å [cube]", "B": "6 Ru (4 at 2.14 and 2 at 2.17 Å) and 3 Cr (1 at 2.53 and 2 at 2.80 Å)"}, "shortest_distances_of_other_pairs_Å": {"Si–Si": 2.88, "Cr–Si": 3.35}, "lowest_mixture_of_other_formulas": [{"formula": "Ru2CrSi", "space_group": "Fm-3m", "share_of_atoms": 0.4, "formation_energy_eV_per_atom": -0.519, "structure_is_from": "the Materials Project"}, {"formula": "CrB", "space_group": "I4_1/amd", "share_of_atoms": 0.2, "formation_energy_eV_per_atom": -0.424, "structure_is_from": "the Materials Project"}, {"formula": "RuB", "space_group": "P-6m2", "share_of_atoms": 0.2, "formation_energy_eV_per_atom": -0.356, "structure_is_by_analogy": true}, {"formula": "Ru", "share_of_atoms": 0.2}], "energy_above_that_mixture_meV_per_atom": 9}, "structure": {"cell": {"a": 9.088, "c": 2.881}, "sites": [["Cr", "4g", 0.1774, 0.6774, 0], ["Ru", "2c", 0, 0.5, 0.5], ["Ru", "8j", 0.0671, 0.2096, 0.5], ["Si", "2a", 0, 0, 0], ["B", "4g", 0.3739, 0.8739, 0]], "relaxed_in": "r²SCAN", "before_relaxation": {"source": "a calculated one from the Alexandria database", "space_group": "P4/mbm", "cell": {"a": 9.125, "c": 2.897}, "sites": [["Cr", "4g", 0.1774, 0.6774, 0], ["Ru", "2c", 0, 0.5, 0.5], ["Ru", "8j", 0.0703, 0.2089, 0.5], ["Si", "2a", 0, 0, 0], ["B", "4g", 0.3739, 0.8739, 0]]}}, "notes_on_the_results": {"notes": ["The formation energy is relative to antiferromagnetic bcc Cr, hcp Ru, diamond Si and α-rhombohedral B."]}, "run_times": {"relaxation_and_ground_state": ["The learned potential PET-OMat, first guess at the structure, which DFT may not use (20 atoms): 11 s on 4 vCPUs (AMD EPYC).", "r²SCAN single point (20 atoms, 40 k-points, spin-polarised): 85 s on 4 vCPUs (Intel Xeon).", "r²SCAN single point (20 atoms, 180 k-points, spin-polarised, light settings): 37 s on 16 vCPUs (Intel Xeon).", "r²SCAN relaxation, 4 runs (spin-polarised): from 17 s (20 atoms, 352 k-points, 4 steps) to 61 s (40 atoms, 80 k-points, 6 steps) on 16 vCPUs, summing to 2.7 min.", "r²SCAN single point (20 atoms, 180 k-points, light settings): 25 s on 4 vCPUs (Intel Xeon).", "r²SCAN single point, 15 runs (spin-polarised): from 17 s (20 atoms, 180 k-points, light settings) to 2.0 min (40 atoms, 180 k-points) on 16 vCPUs, summing to 9.5 min.", "r²SCAN single point with band energies (40 atoms, 180 k-points, bands at 72 k-points, spin-polarised): 85 s on 16 vCPUs (Intel Xeon).", "Together these used 3.9 vCPU-hours."]}}